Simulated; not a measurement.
{"formula": "Y2Ni4PdGa3", "space_group": "P-4m2", "property": "relaxed structure and formation energy", "method": {"name": "r²SCAN", "program": "dft", "known_error": "On alloys and other crystals with few anions or none in our tests, it missed measured formation enthalpies by 0.05 eV per atom and volumes by 1.5% on average. Its competing phases and elements may have used any of our builds. Put on one zero, their energies agreed within 0.13 meV per atom in nine of ten, but about one magnetic run in fifty ended in another state."}, "notes": ["A learned potential took the relaxation's first steps, and DFT finished it. No distortion of lower symmetry was looked for, except any that an order of spins or orbitals brings, so the crystal may be unstable against one.", "The hull is built from a list of measured and predicted phases of these elements, in the same method. Most of those were relaxed by a learned potential and then loosely by DFT, which in a few left the potential's cell as it was.", "In our tests the cohesive energies of 22 transition metals missed by 0.4 eV per atom on average, and a compound carries its elements' errors in proportion.", "The states at the Fermi level are averaged over about 0.1 eV.", "A label such as Ni1 counts that element's sites, in the structure's order.", "Our list of phases has no other structure of this formula, so none was compared."], "structure": {"cell": {"a": 3.852, "c": 10.737}, "sites": [["Y", "2g", 0, 0.5, 0.2558], ["Ni", "1a", 0, 0, 0], ["Ni", "1b", 0.5, 0.5, 0], ["Ni", "2g", 0, 0.5, 0.6502], ["Pd", "1c", 0.5, 0.5, 0.5], ["Ga", "1d", 0, 0, 0.5], ["Ga", "2g", 0, 0.5, 0.8706]], "relaxed_in": "r²SCAN", "before_relaxation": {"source": "a calculated one from the Alexandria database", "space_group": "P-4m2", "cell": {"a": 3.857, "c": 11.009}, "sites": [["Y", "2g", 0, 0.5, 0.257], ["Ni", "1a", 0, 0, 0], ["Ni", "1b", 0.5, 0.5, 0], ["Ni", "2g", 0, 0.5, 0.6534], ["Pd", "1c", 0.5, 0.5, 0.5], ["Ga", "1d", 0, 0, 0.5], ["Ga", "2g", 0, 0.5, 0.8701]]}}, "values": {"formation_energy_eV_per_atom": -0.564, "energy_above_hull_meV_per_atom": 79, "cohesive_energy_eV_per_atom": 4.51, "band_gap_eV": 0.0, "states_at_fermi_level_per_eV_per_atom": 0.48, "unenhanced_sommerfeld_coefficient_mJ_per_K2_per_mol_of_atoms": 1.13, "density_g_per_cm3": 7.59, "volume_Å3_per_atom": 15.93, "magnetic_order": "none", "dimensions_of_bonding": 3, "is_polar": false, "nearest_neighbours_Å": {"Ni–Ga": 2.37, "Ni–Pd": 2.51, "Y–Ni": 2.9}, "neighbours": {"Y": "8 Ni (4 at 2.90 and 4 at 3.35 Å), 6 Ga (4 at 3.04 and 2 at 3.25 Å) and 2 Pd at 3.25 Å", "Ni1 and Ni2": "4 Ga at 2.37 Å, 4 Ni at 2.72 Å and 4 Y at 3.35 Å", "Ni3": "3 Ga (1 at 2.37 and 2 at 2.51 Å), 2 Pd at 2.51 Å and 4 Y at 2.90 Å", "Pd": "4 Ni at 2.51 Å, 4 Ga at 2.72 Å and 4 Y at 3.25 Å [distorted cuboctahedron]", "Ga1": "4 Ni at 2.51 Å, 4 Pd at 2.72 Å and 4 Y at 3.25 Å [distorted cuboctahedron]", "Ga2": "5 Ni at 2.37 Å and 4 Y at 3.04 Å"}, "shortest_distances_of_other_pairs_Å": {"Y–Y": 3.85, "Pd–Pd": 3.85, "Ga–Ga": 3.85}, "lowest_mixture_of_other_formulas": [{"formula": "YNi3Ga2", "space_group": "P-62m", "share_of_atoms": 0.6, "formation_energy_eV_per_atom": -0.566, "structure_is_by_analogy": true}, {"formula": "YNi4Ga", "space_group": "Cmmm", "share_of_atoms": 0.15, "formation_energy_eV_per_atom": -0.466, "structure_is_by_analogy": true}, {"formula": "YPdGa", "space_group": "Pnma", "share_of_atoms": 0.15, "formation_energy_eV_per_atom": -0.944, "structure_is_from": "the Materials Project"}, {"formula": "YPd2Ga", "space_group": "Pnma", "share_of_atoms": 0.1, "formation_energy_eV_per_atom": -0.921, "structure_is_from": "the Materials Project"}], "energy_above_that_mixture_meV_per_atom": 79}, "notes_on_the_results": {"notes": ["The formation energy is relative to hcp Y (ferromagnetic in r²SCAN, unlike the real metal; the moments lower that metal by about 40 meV per Y atom), ferromagnetic fcc Ni, fcc Pd (ferromagnetic in r²SCAN, unlike the real metal; the moments lower that metal by about 10 meV per Pd atom) and α-Ga.", "The YNi₃Ga₂ in the mixture lies 14 meV per atom below a measured form, which is in space group P6/mmm (COD 1523637).", "No lower state came from starting with parallel or opposed spins."]}, "run_times": {"relaxation_and_ground_state": ["The learned potential PET-OMat, first guess at the structure, which DFT may not use (10 atoms): 6 s on 4 vCPUs (AMD EPYC).", "r²SCAN single point, 12 runs: from 17 s (10 atoms, 196 k-points, light settings) to 2.1 min (20 atoms, 98 k-points, spin-polarised, light settings) on 4 vCPUs (Intel Xeon), summing to 9.7 min.", "r²SCAN single point (20 atoms, 128 k-points, spin-polarised, light settings): 72 s on 16 vCPUs (Intel Xeon).", "r²SCAN relaxation (10 atoms, 256 k-points, 5 steps): 16 s on 16 vCPUs (Intel Xeon).", "r²SCAN single point with band energies (10 atoms, 294 k-points, bands at 149 k-points): 8 s on 16 vCPUs (AMD EPYC).", "Together these used 65 vCPU-minutes."]}}